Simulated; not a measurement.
{"formula": "RbMnIBr2", "space_group": "P2_1/m", "property": "band gap", "method": {"name": "HSE06, without phonons or spin–orbit coupling, but for the values that name the coupling", "program": "dft"}, "notes": ["Whether the gap is direct is judged in the zone of the magnetic cell, which is twice as large as the crystal's primitive cell and folds its bands.", "Excitations within a partly filled d shell can absorb light far below this gap.", "That is with the moments along c, and is only an estimate, since a magnet's band edges may be other states in the two methods.", "The remaining notes are on the crystal's structure and ground state.", "r²SCAN+U+rVV10 can choose the wrong magnetic order, or give one to a crystal that really has none."], "caution": "The crystal's structure or ground state is in some doubt; see the notes after the results.", "values": {"band_gap_eV": 4.6, "gap_type": "direct", "least_direct_gap_eV": 4.6, "band_gap_with_spin_orbit_eV": 4.44, "sizes_of_the_largest_moments_within_atomic_spheres_μB": {"Mn": 4.42}}, "structure": {"cell": {"a": 8.097, "b": 5.777, "c": 7.654, "beta": 82.78}, "sites": [["Rb", "2e", 0.1086, 0.25, 0.2991], ["Mn", "2e", 0.4643, 0.25, 0.8201], ["I", "2e", 0.1339, 0.25, 0.8036], ["Br", "2e", 0.5312, 0.25, 0.1387], ["Br", "2e", 0.7003, 0.25, 0.5813]], "relaxed_in": "r²SCAN+U+rVV10 (U = 1.7 eV on Mn)", "starting_structure": "a calculated one from the Alexandria database"}, "ground_state": {"method": "r²SCAN+U+rVV10", "program": "dft", "energy_above_hull_meV_per_atom": 55, "band_gap_eV": 3.96, "band_gap_with_spin_orbit_eV": 3.8, "magnetic_order": "antiferromagnetic"}, "notes_on_the_results": {"notes": ["The gap with spin–orbit coupling is HSE06's, less the 0.16 eV that the coupling takes from the gap in r²SCAN+U+rVV10 on this structure.", "The remaining notes are on the crystal's structure and ground state.", "The crystal's relaxation moved far from the starting structure."], "on_the_method": {"known_error": "We have no test on such salts of divalent manganese, and in our tests on ten ionic halides without moments, to which it gave 4 to 6 eV, HSE06 was 1.1 to 2.6 eV narrower than the measured band gap."}}, "run_times": {"this_property": ["HSE06 single point with band energies (20 atoms, 8 k-points, bands at 5 k-points, spin-polarised): 45 s on 32 vCPUs (Intel Xeon)."]}}